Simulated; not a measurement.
{"formula": "Ca3Sn5", "space_group": "Cmcm", "property": "orbital make-up of the electronic states", "method": {"name": "r²SCAN, with Löwdin's projections of the states", "program": "our DFT code", "known_error": "In our tests on 61 crystals, our DFT code and VASP agreed within 0.05 eV on a centre and 1 point on a share nine times in ten, but another choice of orbitals often changes a share by 10 to 60% of itself, and typically moves a centre by 0.1 eV, or by 0.3 for an early metal's d and 0.7 for a metal's p."}, "notes": ["Our DFT code projects the states on free atoms' orbitals, made orthogonal by Löwdin's method, and our own script averages over energy, so counts and shares are approximate.", "A shell's centre is the mean energy of the middle 80% of its filled states, over all its element's atoms, and its marks are the means around their 10% and 90% points. Its count includes its share of the bonds, so a formally empty shell has one too.", "Energies are from the Fermi level, and states are counted down to −17 eV. A shell may have gaps between its marks, so its centre is a mean and needn't be a level. Weight in a distant band can pull a mark far out, and the centre too.", "Densities of states are of both spins, and are converged to about 5%, except beside narrow peaks and in dips. Those at the Fermi level are averaged over about 0.1 eV, so beside a steep edge they take in its tail.", "The rest of the states lies in shells that aren't named, such as most elements' outer s, or in no orbital, as between the atoms. Most metals' empty p shells aren't projected on, so their neighbours' counts and shares take in part of that weight.", "The empty d shell of Ca is projected on for the shares, and not for the counts.", "The d shell of Ca is wide enough to take in part of the neighbours' states, so its weight at the Fermi level can be too high.", "These states are calculated without spin–orbit coupling, which would split Sn 5p."], "structure": {"cell": {"a": 10.346, "b": 8.316, "c": 10.529}, "sites": [["Ca", "4c", 0, 0.1408, 0.25], ["Ca", "8e", 0.2976, 0, 0], ["Sn", "4c", 0, 0.5327, 0.25], ["Sn", "8f", 0, 0.1892, 0.5482], ["Sn", "8g", 0.2071, 0.7897, 0.25]], "relaxed_in": "r²SCAN", "starting_structure": "a calculated one from the Alexandria database"}, "values": {"filled_shells": {"Sn 5s": {"electrons_per_atom": 1.6, "centre_eV": -7.1, "lower_mark_eV": -10.1, "upper_mark_eV": -2.8}, "Sn 5p": {"electrons_per_atom": 3.1, "centre_eV": -2.58, "lower_mark_eV": -6.6, "upper_mark_eV": -0.7}}, "states_at_the_fermi_level_per_eV_per_atom": 0.36, "mean_states_per_eV_per_atom_in_ranges_from_the_fermi_level": {"−1.5 to 0 eV": 0.46, "−0.3 to 0 eV": 0.39, "0 to 0.3 eV": 0.34, "0 to 1.5 eV": 0.47}, "shares_at_the_fermi_level_percent": {"Sn 5p": 58, "Ca 3d": 30, "Sn 5s": 6, "the rest": 6}, "states_at_the_fermi_level_per_eV_per_atom_of_its_element": {"Ca 3d": 0.29, "Sn 5s": 0.033, "Sn 5p": 0.33}}, "ground_state": {"method": "r²SCAN", "program": "our DFT code", "energy_above_hull_meV_per_atom": 47, "magnetic_order": "none"}, "notes_on_the_results": {"notes": ["Within 1.5 eV of the Fermi level the density of states, per eV and atom and averaged over about 0.1 eV, is highest (0.67) at +1.20 eV. Within 1.5 eV of the Fermi level it is lowest (0.28) at −0.65 eV."]}, "run_times": {"this_property": ["Our DFT code, r²SCAN single point with density of states, 2 runs (16 atoms, 144 k-points, 700-point k-mesh for the density of states): 52 to 60 s each on 16 vCPUs (AMD EPYC).", "Of these, the runs added for the analysis of the shells (methods run: r²SCAN) used 16 vCPU-minutes.", "Of these, the runs added for the analysis of the Fermi level (methods run: r²SCAN) used 14 vCPU-minutes.", "A calculation may also rest on runs that weren't added for it."]}}